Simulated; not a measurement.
{"formula": "V3MoAl", "space_group": "P-1", "property": "relaxed structure and formation energy", "method": {"name": "r²SCAN", "program": "dft", "known_error": "On alloys and other crystals with few anions or none in our tests, it missed measured formation enthalpies by 0.05 eV per atom and volumes by 1.5% on average. Its competing phases and elements may have used any of our builds. Put on one zero, their energies agreed within 0.13 meV per atom in nine of ten, but about one magnetic run in fifty ended in another state."}, "notes": ["A learned potential took the relaxation's first steps, and DFT finished it. No distortion of lower symmetry was looked for, except any that an order of spins or orbitals brings, so the crystal may be unstable against one.", "The hull is built from a list of measured and predicted phases of these elements, in the same method. Most of those were relaxed by a learned potential and then loosely by DFT, which in a few left the potential's cell as it was.", "In our tests the cohesive energies of 22 transition metals missed by 0.4 eV per atom on average, and a compound carries its elements' errors in proportion.", "The states at the Fermi level are averaged over about 0.1 eV.", "A label such as V1 counts that element's sites, in the structure's order.", "The formation energy is relative to bcc V, bcc Mo and fcc Al.", "Our list of phases has no other structure of this formula, so none was compared."], "values": {"formation_energy_eV_per_atom": -0.147, "energy_above_hull_meV_per_atom": 100, "cohesive_energy_eV_per_atom": 4.79, "band_gap_eV": 0.0, "states_at_fermi_level_per_eV_per_atom": 0.78, "unenhanced_sommerfeld_coefficient_mJ_per_K2_per_mol_of_atoms": 1.85, "density_g_per_cm3": 6.5, "volume_Å3_per_atom": 14.09, "magnetic_order": "none", "dimensions_of_bonding": 3, "is_polar": false, "nearest_neighbours_Å": {"V–Mo": 2.49, "V–V": 2.53, "V–Al": 2.6}, "neighbours": {"V1": "8 V at 2.53 to 3.18 Å, 2 Mo at 2.63 and 2.99 Å and 3 Al (2 at 2.66 and 1 at 2.95 Å)", "V2": "4 Mo (2 at 2.49 to 2.63 and 2 at 3.03 to 3.04 Å), 8 V at 2.53 to 3.12 Å and 2 Al at 2.60 and 3.00 Å", "V3": "8 V at 2.54 to 3.13 Å, 3 Mo (1 at 2.62, 1 at 3.02 and 1 at 3.10 Å) and 3 Al (1 at 2.67, 1 at 2.94 and 1 at 3.10 Å)", "V4": "3 Mo (1 at 2.50, 1 at 2.62 and 1 at 3.05 Å), 9 V at 2.54 to 3.18 Å and 2 Al at 2.63 and 2.65 Å", "V5": "6 V at 2.56 to 3.12 Å, 3 Mo (1 at 2.57, 1 at 2.72 and 1 at 3.10 Å) and 5 Al at 2.67 to 3.05 Å", "V6": "9 V at 2.56 to 3.16 Å, 3 Mo (1 at 2.59, 1 at 2.61 and 1 at 3.04 Å) and 2 Al at 2.64 and 2.85 Å", "Mo1": "9 V (5 at 2.57 to 2.63 and 4 at 3.03 to 3.10 Å), 3 Mo (1 at 2.64, 1 at 2.79 and 1 at 3.09 Å) and 2 Al at 2.66 and 2.93 Å", "Mo2": "9 V at 2.49 to 3.05 Å and 5 Mo at 2.64 to 3.09 Å", "Al1": "8 V at 2.65 to 3.05 Å, 1 Mo at 2.66 Å and 4 Al at 2.69 to 3.07 Å", "Al2": "9 V at 2.60 to 3.10 Å, 3 Al (1 at 2.69, 1 at 2.75 and 1 at 3.07 Å) and 1 Mo at 2.93 Å"}, "lowest_mixture_of_other_formulas": [{"formula": "V3Al", "space_group": "Fm-3m", "share_of_atoms": 0.693, "formation_energy_eV_per_atom": -0.278, "structure_is_from": "our own calculations"}, {"formula": "V2Mo3", "space_group": "R-3m", "share_of_atoms": 0.2, "formation_energy_eV_per_atom": -0.137, "structure_is_from": "Alexandria"}, {"formula": "Mo3Al", "space_group": "Pm-3n", "share_of_atoms": 0.107, "formation_energy_eV_per_atom": -0.257, "structure_is_from": "the Materials Project"}], "energy_above_that_mixture_meV_per_atom": 100}, "structure": {"cell": {"a": 5.029, "b": 7.398, "c": 7.996, "alpha": 82.62, "beta": 80.1, "gamma": 74.89}, "sites": [["V", "2i", 0.0071, 0.0449, 0.1693], ["V", "2i", 0.1032, 0.2584, 0.8774], ["V", "2i", 0.2293, 0.462, 0.5729], ["V", "2i", 0.3424, 0.631, 0.2762], ["V", "2i", 0.3902, 0.751, 0.6191], ["V", "2i", 0.424, 0.8495, 0.9815], ["Mo", "2i", 0.1773, 0.3357, 0.228], ["Mo", "2i", 0.2735, 0.5541, 0.9227], ["Al", "2i", 0.074, 0.1542, 0.5324], ["Al", "2i", 0.4756, 0.9451, 0.3066]], "relaxed_in": "r²SCAN", "before_relaxation": {"source": "a calculated one from the Alexandria database", "space_group": "P-1", "cell": {"a": 5.065, "b": 7.455, "c": 8.011, "alpha": 82.12, "beta": 79.87, "gamma": 75.06}, "sites": [["V", "2i", 0.0089, 0.0459, 0.1685], ["V", "2i", 0.1037, 0.2575, 0.8769], ["V", "2i", 0.2287, 0.4614, 0.5727], ["V", "2i", 0.3409, 0.6334, 0.277], ["V", "2i", 0.3884, 0.7508, 0.6196], ["V", "2i", 0.4231, 0.8494, 0.9832], ["Mo", "2i", 0.178, 0.3364, 0.2271], ["Mo", "2i", 0.2739, 0.5536, 0.9225], ["Al", "2i", 0.0743, 0.1541, 0.5321], ["Al", "2i", 0.4759, 0.9464, 0.3064]]}}, "notes_on_the_results": {"notes": ["No lower state came from starting with parallel or opposed spins."]}, "run_times": {"relaxation_and_ground_state": ["The learned potential PET-OMat, first guess at the structure, which DFT may not use (20 atoms): 8 s on 4 vCPUs (AMD EPYC).", "r²SCAN single point, 24 runs: from 18 s (20 atoms, 144 k-points, light settings) to 5.0 min (40 atoms, 175 k-points, spin-polarised) on 16 vCPUs, summing to 34 min.", "r²SCAN relaxation (20 atoms, 160 k-points, 6 steps): 70 s on 16 vCPUs (Intel Xeon).", "r²SCAN single point with band energies (20 atoms, 192 k-points, bands at 466 k-points): 76 s on 16 vCPUs (Intel Xeon).", "Together these used 9.7 vCPU-hours."]}}